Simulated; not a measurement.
{"formula": "YSc2MgRh4", "space_group": "R-3m", "property": "orbital make-up of the electronic states", "method": {"name": "r²SCAN, with Löwdin's projections of the states", "program": "our DFT code", "known_error": "In our tests on 61 crystals, our DFT code and VASP agreed within 0.05 eV on a centre and 1 point on a share nine times in ten, but another choice of orbitals often changes a share by 10 to 60% of itself, and typically moves a centre by 0.1 eV, or by 0.3 for an early metal's d and 0.7 for a metal's p."}, "notes": ["Our DFT code projects the states on free atoms' orbitals, made orthogonal by Löwdin's method, and our own script averages over energy, so counts and shares are approximate.", "A shell's centre is the mean energy of the middle 80% of its filled states, over all its element's atoms, and its marks are the means around their 10% and 90% points. Its count includes its share of the bonds, so a formally empty shell has one too.", "Energies are from the Fermi level, and states are counted down to −12 eV, or −17 for Y 4d and Sc 3d. A shell may have gaps between its marks, so its centre is a mean and needn't be a level. Weight in a distant band can pull a mark far out, and the centre too.", "Densities of states are of both spins, and are converged to about 5%, except beside narrow peaks and in dips. Those at the Fermi level are averaged over about 0.1 eV, so beside a steep edge they take in its tail.", "The rest of the states lies in shells that aren't named, such as most elements' outer s, or in no orbital, as between the atoms. Most metals' empty p shells aren't projected on, so their neighbours' counts and shares take in part of that weight.", "The d shells of Y and Sc are wide enough to take in part of the neighbours' states, so their weight in the filled states and at the Fermi level can be too high."], "values": {"filled_shells": {"Y 4d": {"electrons_per_atom": 2.2, "centre_eV": -2.77, "lower_mark_eV": -4.0, "upper_mark_eV": -0.9}, "Sc 3d": {"electrons_per_atom": 1.7, "centre_eV": -2.48, "lower_mark_eV": -3.9, "upper_mark_eV": -0.6}, "Rh 4d": {"electrons_per_atom": 8.5, "centre_eV": -2.51, "lower_mark_eV": -3.7, "upper_mark_eV": -1.4}}, "states_at_the_fermi_level_per_eV_per_atom": 0.3, "mean_states_per_eV_per_atom_in_ranges_from_the_fermi_level": {"−1.5 to 0 eV": 0.53, "−0.3 to 0 eV": 0.3, "0 to 0.3 eV": 0.28, "0 to 1.5 eV": 0.53}, "shares_at_the_fermi_level_percent": {"Sc 3d": 29, "Rh 4d": 24, "Y 4d": 12, "the rest": 35}, "states_at_the_fermi_level_per_eV_per_atom_of_its_element": {"Y 4d": 0.29, "Sc 3d": 0.34, "Rh 4d": 0.15}}, "structure": {"cell": {"a": 4.569, "c": 22.461}, "sites": [["Y", "3a", 0, 0, 0], ["Sc", "6c", 0, 0, 0.2434], ["Mg", "3b", 0, 0, 0.5], ["Rh", "6c", 0, 0, 0.126], ["Rh", "6c", 0, 0, 0.3779]], "relaxed_in": "r²SCAN", "starting_structure": "a calculated one from the Alexandria database"}, "ground_state": {"method": "r²SCAN", "program": "our DFT code", "energy_above_hull_meV_per_atom": 27, "magnetic_order": "none"}, "notes_on_the_results": {"notes": ["Within 1.5 eV of the Fermi level the density of states, per eV and atom and averaged over about 0.1 eV, is highest (1.42) at the lower end of that range. Within 1.5 eV of the Fermi level it is lowest (0.25) at +0.35 eV."]}, "run_times": {"this_property": ["Our DFT code, r²SCAN single point with density of states (8 atoms, 9×9×9 k-mesh, 17×17×17 k-mesh for the density of states): 22 s on 16 vCPUs (AMD EPYC)."]}}